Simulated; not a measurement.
{"formula": "LaCu4Si2", "space_group": "Cmmm", "property": "electric field gradients and quadrupole couplings", "method": {"name": "r²SCAN", "program": "dft", "known_error": "In our tests on 74 crystals, 83 quadrupole couplings of various elements lay typically 10% from the measured ones, and within 25% four times in five, though small ones can be far off."}, "notes": ["The gradients are for atoms at rest. Vzz is the tensor's principal value of largest size. A coupling is the size of eQVzz/h, for the isotope's tabulated quadrupole moment Q (Stone, IAEA, INDC(NDS)-0833, 2021). A site's number counts its element's sites in the structure's order."], "caution": "Some of these results are doubtful; see the notes after them.", "structure": {"cell": {"a": 4.138, "b": 12.614, "c": 4.156}, "sites": [["La", "2a", 0, 0, 0], ["Cu", "4i", 0, 0.3091, 0], ["Cu", "4j", 0, 0.1927, 0.5], ["Si", "4j", 0, 0.4003, 0.5]], "relaxed_in": "r²SCAN", "starting_structure": "a calculated one from the Alexandria database"}, "values": {"sites": {"La": {"Vzz_1e21_V_per_m2": -1.81, "asymmetry": 0.55, "isotope": "139La", "quadrupole_coupling_size_MHz": 9.0, "highest_NQR_line_MHz": 1.87}, "Cu1": {"Vzz_1e21_V_per_m2": 0.86, "asymmetry": 0.05, "Vzz_axis": "along a", "isotope": "63Cu", "quadrupole_coupling_size_MHz": 4.59, "highest_NQR_line_MHz": 2.3}, "Cu2": {"Vzz_1e21_V_per_m2": -0.75, "asymmetry": 0.05, "Vzz_axis": "along a", "isotope": "63Cu", "quadrupole_coupling_size_MHz": 3.98, "highest_NQR_line_MHz": 1.99}, "Si": {"Vzz_1e21_V_per_m2": 3.15, "asymmetry": 0.09}}}, "ground_state": {"method": "r²SCAN", "program": "dft", "energy_above_hull_meV_per_atom": 44, "magnetic_order": "none"}, "notes_on_the_results": {"notes": ["At Cu2, a coarser mesh of k-points changes the gradient by 7%.", "By Löwdin's projections, Cu1's d orbitals hold 9.74 electrons, and dxy + dx²−y² − (dxz + dyz)/2 − dz² is −0.06, with z along the axis of Vzz; Cu2's d orbitals hold 9.72 electrons, and dxy + dx²−y² − (dxz + dyz)/2 − dz² is +0.03, with z along the axis of Vzz. These counts move charge from anions to cations, so they compare only between sites with like neighbours, and to about 0.03 electron. A positive imbalance makes Vzz more positive, but uneven p orbitals, which aren't counted, often outweigh it.", "At La and Si, a coarser mesh of k-points may change the gradient by up to a quarter, or by 0.04 × 10²¹ V/m² where it is small."]}, "run_times": {"this_property": ["r²SCAN single point with electric field gradients, 2 runs (7 atoms): 9 s (1,728 k-points) and 17 s (3,900 k-points) on 16 vCPUs (AMD EPYC).", "r²SCAN single point (7 atoms, 768 k-points): 37 s on 4 vCPUs (Intel Xeon).", "Together these used 9.4 vCPU-minutes."]}}